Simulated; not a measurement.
{"formula": "Sr3FeMoO7", "space_group": "I4mm", "property": "infrared spectrum", "method": {"name": "r²SCAN+U (U = 2.5 eV on Fe and 2.7 eV on Mo), from the harmonic vibrations at Γ and the Born charges, with those charges from Berry phases, and with the electronic permittivity in PBEsol+U (U = 3.5 eV on Fe and 4.38 eV on Mo)", "program": "dft", "known_error": "In our tests of r²SCAN on 200 measured infrared and Raman lines of 41 crystals, half of the frequencies were within 1.6% and nine in ten within 7%, soft ones worst, but no intensity was compared with a measurement; none of those tests was on a magnet."}, "notes": ["By symmetry, the optical modes are 2B1, seen in Raman spectra alone; and 9A1 + 11E, seen in both Raman and infrared spectra.", "Only a few kinds of bond are examined in naming a mode's motion, so it may also stretch others.", "The magnetic order has less symmetry than the atoms, and the modes are averaged over its domains, so any splitting that it causes is left out.", "The lines are at their harmonic, transverse frequencies. Stability away from Γ wasn't calculated. Intensities are areas, averaged over directions and for a mole of the formula as it's written. A relative one has the largest as 100, and is null where symmetry forbids the line. Brackets give the direction of the field that is absorbed. Only the main shares of the kinetic energy are given.", "The remaining notes are on the crystal's structure and ground state.", "The gap in r²SCAN+U may be too narrow, but a U on Mo or W can also open a gap in a crystal that is really a metal.", "r²SCAN+U can choose the wrong magnetic order, or give one to a crystal that really has none."], "caution": "Some of these results are doubtful; see the notes after them.", "structure": {"cell": {"a": 3.968, "c": 20.563}, "sites": [["Sr", "2a", 0, 0, 0], ["Sr", "2a", 0, 0, 0.1684], ["Sr", "2a", 0, 0, 0.3666], ["Fe", "2a", 0, 0, 0.5765], ["Mo", "2a", 0, 0, 0.7786], ["O", "2a", 0, 0, 0.4817], ["O", "2a", 0, 0, 0.6897], ["O", "2a", 0, 0, 0.8737], ["O", "4b", 0, 0.5, 0.0875], ["O", "4b", 0, 0.5, 0.2818]], "relaxed_in": "r²SCAN+U (U = 2.5 eV on Fe and 2.7 eV on Mo)", "starting_structure": "a calculated one from the Materials Project"}, "values": {"infrared_active_lines": 20, "strongest_line_cm-1": 599, "its_intensity_km_per_mol": 3326, "total_intensity_km_per_mol": 14262, "highest_polar_longitudinal_frequency_cm-1": 810, "lines": [{"frequency_cm-1": 42, "symmetry": "E (⊥ c)", "relative_intensity": 20, "raman_active": true, "kinetic_energy": "Sr 42%, Mo 27%, O 23%"}, {"frequency_cm-1": 95, "symmetry": "E (⊥ c)", "relative_intensity": 0, "raman_active": true, "kinetic_energy": "Sr 98%"}, {"frequency_cm-1": 115, "symmetry": "E (⊥ c)", "relative_intensity": 79, "raman_active": true, "kinetic_energy": "O 63%, Sr 36%"}, {"frequency_cm-1": 128, "symmetry": "A1 (∥ c)", "relative_intensity": 7, "raman_active": true, "kinetic_energy": "Sr 44%, Mo 28%, O 25%"}, {"frequency_cm-1": 144, "symmetry": "E (⊥ c)", "relative_intensity": 0, "raman_active": true, "kinetic_energy": "Sr 49%, Mo 30%, O 18%"}, {"frequency_cm-1": 175, "symmetry": "E (⊥ c)", "relative_intensity": 6, "raman_active": true, "kinetic_energy": "O 57%, Fe 21%, Sr 16%"}, {"frequency_cm-1": 175, "symmetry": "A1 (∥ c)", "relative_intensity": 0, "raman_active": true, "kinetic_energy": "Sr 70%"}, {"frequency_cm-1": 188, "symmetry": "A1 (∥ c)", "relative_intensity": 0, "raman_active": true, "kinetic_energy": "Sr 80%"}, {"frequency_cm-1": 203, "symmetry": "A1 (∥ c)", "relative_intensity": 4, "raman_active": true, "kinetic_energy": "Sr 50%, Fe 33%, O 16%"}, {"frequency_cm-1": 225, "symmetry": "E (⊥ c)", "relative_intensity": 0, "raman_active": true, "kinetic_energy": "O 71%, Fe 21%"}, {"frequency_cm-1": 269, "symmetry": "B1", "relative_intensity": null, "raman_active": true, "kinetic_energy": "O 100%"}, {"frequency_cm-1": 273, "symmetry": "E (⊥ c)", "relative_intensity": 0, "raman_active": true, "kinetic_energy": "O 93%"}, {"frequency_cm-1": 284, "symmetry": "B1", "relative_intensity": null, "raman_active": true, "kinetic_energy": "O 100%"}, {"frequency_cm-1": 295, "symmetry": "E (⊥ c)", "relative_intensity": 54, "raman_active": true, "kinetic_energy": "O 73%, Fe 26%"}, {"frequency_cm-1": 331, "symmetry": "E (⊥ c)", "relative_intensity": 26, "raman_active": true, "kinetic_energy": "O 85%"}, {"frequency_cm-1": 356, "symmetry": "A1 (∥ c)", "relative_intensity": 62, "raman_active": true, "kinetic_energy": "O 65%, Fe 20%, Mo 15%"}, {"frequency_cm-1": 432, "symmetry": "A1 (∥ c)", "relative_intensity": 2, "raman_active": true, "kinetic_energy": "O 90%"}, {"frequency_cm-1": 535, "symmetry": "E (⊥ c)", "relative_intensity": 17, "raman_active": true, "kinetic_energy": "O 97%", "motion": "stretches Fe–O"}, {"frequency_cm-1": 556, "symmetry": "A1 (∥ c)", "relative_intensity": 36, "raman_active": true, "kinetic_energy": "O 95%", "motion": "stretches Fe–O"}, {"frequency_cm-1": 599, "symmetry": "E (⊥ c)", "relative_intensity": 100, "raman_active": true, "kinetic_energy": "O 97%", "motion": "stretches Mo–O"}, {"frequency_cm-1": 632, "symmetry": "A1 (∥ c)", "relative_intensity": 4, "raman_active": true, "kinetic_energy": "O 87%", "motion": "stretches Mo–O"}, {"frequency_cm-1": 786, "symmetry": "A1 (∥ c)", "relative_intensity": 9, "raman_active": true, "kinetic_energy": "O 92%", "motion": "stretches Mo–O and Fe–O"}]}, "ground_state": {"method": "r²SCAN+U", "program": "dft", "energy_above_hull_meV_per_atom": 6, "magnetic_order": "antiferromagnetic"}, "notes_on_the_results": {"notes": ["HSE06 gave no electronic permittivity. The response to a field didn't converge with the k-points of our usual mesh, and no finer one was run. So PBEsol stood in for HSE06, with a U of 3.5 eV on Fe and 4.38 eV on Mo. In our tests PBEsol+U's value was 8 to 34% above HSE06's in seven magnets, and 81% in one with a narrow gap, so it doesn't compare well with another crystal's in HSE06.", "The Born charges, as means over directions and each element's atoms, are 2.52 for Sr, 3.87 for Fe, 7.06 for Mo and −2.64 for O. A line's dipole needn't follow from the mean Born charges, since their principal values run from −5.91 to −1.25 for O."]}, "run_times": {"this_property": ["r²SCAN+U finite-difference Γ-point phonons with their ground state, 2 runs (24 atoms, spin-polarised): 27 min (64 k-points) and 85 min (280 k-points) on 16 vCPUs (Intel Xeon).", "r²SCAN+U single point with Berry-phase polarisation, 31 runs (24 atoms, 7×7×7 k-mesh, spin-polarised): 60 s to 4.6 min each on 16 vCPUs (Intel Xeon), summing to 74 min.", "HSE06 single point (24 atoms, 32 k-points, spin-polarised): 5.5 min on 16 vCPUs (Intel Xeon).", "HSE06 DFPT permittivity and Born charges with their ground state (24 atoms, 32 k-points, spin-polarised): 45 min on 32 vCPUs (Intel Xeon).", "PBEsol+U single point, 4 runs (24 atoms, spin-polarised): from 13 s to 27 s (both of those: 32 k-points) on 4 vCPUs, summing to 72 s.", "PBEsol+U single point (24 atoms, 128 k-points, spin-polarised): 23 s on 16 vCPUs (Intel Xeon).", "PBEsol+U search for the lowest filling of the orbitals, 2 runs (24 atoms, 15 k-points, spin-polarised, light settings): 25 s to 1.8 min each on 4 vCPUs.", "PBEsol+U single point with band energies, 2 runs (24 atoms, 128 k-points, spin-polarised): 38 s (bands at 17 k-points) and 45 s (bands at 58 k-points) on 16 vCPUs (Intel Xeon).", "PBEsol+U DFPT permittivity and Born charges with their ground state (24 atoms, 64 k-points, further k-points of its own for the field's response, spin-polarised): 79 s on 16 vCPUs (Intel Xeon).", "Together these used 76 vCPU-hours."]}}